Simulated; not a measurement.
{"formula": "CsEr6CI12", "space_group": "R-3", "property": "effective masses", "method": {"name": "r²SCAN+rVV10 without spin–orbit coupling or phonons, as the bare bands' conductivity masses, averaged over each edge's carriers at 300 K", "program": "Our DFT code and BoltzTraP2 26.3.1", "known_error": "We have no test on magnets or on bands as narrow as its holes', whose masses depend strongly on the functional, and whose real carriers often hop as small polarons."}, "notes": ["A carrier's mass is the harmonic mean over directions.", "The distance to the next band is the least at one k-point, among the states within 0.1 eV of the edge.", "Real 4f levels, which are left out, can lie within the gap, and then take the place of a band edge.", "The moments are held in their order, which a real crystal may have lost at 300 K. Another order, even of nearly the same energy, can halve or double a heavy mass.", "The remaining notes are on the crystal's structure and ground state.", "Er is calculated as trivalent, with its 4f electrons held in the core, so their moment and levels are left out. Its PAW file is pslibrary's, regenerated with an added f projector that was set by agreement with VASP.", "The ground state's values with spin–orbit coupling are our DFT code's without it, plus the changes that VASP finds in r²SCAN, since our DFT code can't add it with our PAW files that hold 4f electrons in the core.", "r²SCAN+rVV10 can choose the wrong magnetic order, or give one to a crystal that really has none."], "caution": "The crystal's structure or ground state is in some doubt; see the notes after the results.", "values": {"electron_mass_mₑ": 2.7, "electron_masses_by_direction_mₑ": {"in the ab plane": 3.5, "along c": 1.8}, "electron_density_of_states_mass_mₑ": 4.1, "effective_density_of_conduction_states_at_300_K_per_cm3": 2.1e+20, "distance_to_the_next_conduction_band_of_its_spin_eV": 0.0, "hole_mass_mₑ": 7.8, "hole_masses_by_direction_mₑ": {"in the ab plane": 6.2, "along c": 16}, "hole_density_of_states_mass_mₑ": 11, "effective_density_of_valence_states_at_300_K_per_cm3": 8.6e+20, "distance_to_the_next_valence_band_of_its_spin_eV": 0.0}, "structure": {"cell": {"a": 10.992, "c": 20.319}, "sites": [["Cs", "3a", 0, 0, 0], ["Er", "18f", 0.041, 0.2014, 0.43], ["C", "3b", 0, 0, 0.5], ["I", "18f", 0.0471, 0.241, 0.6707], ["I", "18f", 0.049, 0.2362, 0.1647]], "relaxed_in": "r²SCAN+rVV10", "starting_structure": "a measured one from the Crystallography Open Database"}, "ground_state": {"method": "r²SCAN+rVV10", "program": "our DFT code", "energy_above_hull_meV_per_atom": 3, "magnetic_order_without_4f_moments": "antiferromagnetic"}, "notes_on_the_results": {"notes": ["The magnetic cell is twice as large as the crystal's primitive cell. That folds the bands, so the next band can be the same one, brought from another wavevector.", "The remaining notes are on the crystal's structure and ground state.", "Where a spin is spread over several atoms, as here, the gap in r²SCAN+rVV10 was typically about half of HSE06's in our tests."]}, "run_times": {"this_property": ["Our DFT code, r²SCAN+rVV10 single point with band energies, 5 runs (40 atoms, 32 k-points, spin-polarised): from 59 s (bands at 9 k-points) to 16 min (bands at 320 k-points) on 16 vCPUs (AMD EPYC), summing to 46 min.", "BoltzTraP2, band interpolation and Boltzmann transport (40 atoms, 14 bands, 331 irreducible k-points): 3 s on 4 vCPUs (AMD EPYC).", "Together these used 12 vCPU-hours."]}}